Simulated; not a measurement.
{"formula": "Ti3NbRu4", "space_group": "Pmmm", "property": "relaxed structure and formation energy", "method": {"name": "r²SCAN", "program": "dft", "known_error": "On alloys and other crystals with few anions or none in our tests, it missed measured formation enthalpies by 0.05 eV per atom and volumes by 1.5% on average. Its competing phases and elements may have used any of our builds. Put on one zero, their energies agreed within 0.13 meV per atom in nine of ten, but about one magnetic run in fifty ended in another state."}, "notes": ["A learned potential took the relaxation's first steps, and DFT finished it. No distortion of lower symmetry was looked for, except any that an order of spins or orbitals brings, so the crystal may be unstable against one.", "The hull is built from a list of measured and predicted phases of these elements, in the same method. Most of those were relaxed by a learned potential and then loosely by DFT, which in a few left the potential's cell as it was.", "In our tests the cohesive energies of 22 transition metals missed by 0.4 eV per atom on average, and a compound carries its elements' errors in proportion.", "The states at the Fermi level are averaged over about 0.1 eV.", "A label such as Ti1 counts that element's sites, in the structure's order.", "The formation energy is relative to ω-Ti (lower in r²SCAN than its usual form), bcc Nb and hcp Ru.", "Our list of phases has no other structure of this formula, so none was compared."], "structure": {"cell": {"a": 3.089, "b": 4.373, "c": 8.74}, "sites": [["Ti", "1a", 0, 0, 0], ["Ti", "2r", 0, 0.5, 0.2456], ["Nb", "1c", 0, 0, 0.5], ["Ru", "1f", 0.5, 0.5, 0], ["Ru", "1h", 0.5, 0.5, 0.5], ["Ru", "2s", 0.5, 0, 0.2466]], "relaxed_in": "r²SCAN", "before_relaxation": {"source": "a calculated one from the Alexandria database", "space_group": "Pmmm", "cell": {"a": 3.098, "b": 4.404, "c": 8.8}, "sites": [["Ti", "1a", 0, 0, 0], ["Ti", "2r", 0, 0.5, 0.2459], ["Nb", "1c", 0, 0, 0.5], ["Ru", "1f", 0.5, 0.5, 0], ["Ru", "1h", 0.5, 0.5, 0.5], ["Ru", "2s", 0.5, 0, 0.2452]]}}, "values": {"formation_energy_eV_per_atom": -0.692, "energy_above_hull_meV_per_atom": 14, "cohesive_energy_eV_per_atom": 6.4, "band_gap_eV": 0.0, "states_at_fermi_level_per_eV_per_atom": 0.32, "unenhanced_sommerfeld_coefficient_mJ_per_K2_per_mol_of_atoms": 0.76, "density_g_per_cm3": 9.01, "volume_Å3_per_atom": 14.76, "magnetic_order": "none", "dimensions_of_bonding": 3, "is_polar": false, "nearest_neighbours_Å": {"Ti–Ru": 2.64, "Nb–Ru": 2.68}, "neighbours": {"Ti1": "8 Ru (4 at 2.65 and 4 at 2.68 Å) and 6 Ti (4 at 3.06 and 2 at 3.09 Å)", "Ti2": "8 Ru (2 at 2.64, 4 at 2.68 and 2 at 2.71 Å), 4 Ti (2 at 3.06 and 2 at 3.09 Å) and 2 Nb at 3.12 Å", "Nb": "8 Ru (4 at 2.68 and 4 at 2.70 Å), 2 Nb at 3.09 Å and 4 Ti at 3.12 Å", "Ru1": "8 Ti (4 at 2.64 and 4 at 2.68 Å) and 6 Ru (4 at 3.07 and 2 at 3.09 Å)", "Ru2": "4 Nb at 2.68 Å, 4 Ti at 2.71 Å and 6 Ru (2 at 3.09 and 4 at 3.11 Å)", "Ru3": "6 Ti (2 at 2.65 and 4 at 2.68 Å), 2 Nb at 2.70 Å and 6 Ru (2 at 3.07, 2 at 3.09 and 2 at 3.11 Å)"}, "lowest_mixture_of_other_formulas": [{"formula": "TiRu", "space_group": "Pm-3m", "share_of_atoms": 0.75, "formation_energy_eV_per_atom": -0.839, "structure_is_from": "the Materials Project"}, {"formula": "NbRu", "space_group": "Immm", "share_of_atoms": 0.25, "formation_energy_eV_per_atom": -0.309, "structure_is_by_analogy": true}], "energy_above_that_mixture_meV_per_atom": 14}, "notes_on_the_results": {"notes": ["No lower state came from starting with parallel or opposed spins."]}, "run_times": {"relaxation_and_ground_state": ["The learned potential PET-MAD, first guess at the structure, which DFT may not use (8 atoms): 15 s on 4 vCPUs (AMD EPYC).", "r²SCAN single point, 8 runs (8 atoms): from 8 s (270 k-points, light settings) to 20 s (270 k-points, spin-polarised, light settings) on 4 vCPUs (AMD EPYC), summing to 2.0 min.", "r²SCAN single point, 5 runs (16 atoms, spin-polarised, light settings): from 8 s (144 k-points) to 13 s (128 k-points) on 16 vCPUs (AMD EPYC), summing to 56 s.", "r²SCAN relaxation, 2 runs (8 atoms): 6 s (288 k-points, 5 steps) and 12 s (704 k-points, 4 steps) on 16 vCPUs (AMD EPYC).", "r²SCAN single point with band energies (8 atoms, 378 k-points, bands at 304 k-points): 10 s on 16 vCPUs (AMD EPYC).", "Together these used 31 vCPU-minutes."]}}